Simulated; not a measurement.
{"formula": "Sc3CuZn", "space_group": "Cmcm", "property": "relaxed structure and formation energy", "method": {"name": "r²SCAN", "program": "dft", "known_error": "On alloys and other crystals with few anions or none in our tests, it missed measured formation enthalpies by 0.05 eV per atom and volumes by 1.5% on average. Its competing phases and elements may have used any of our builds. Put on one zero, their energies agreed within 0.13 meV per atom in nine of ten, but about one magnetic run in fifty ended in another state."}, "notes": ["A learned potential took the relaxation's first steps, and DFT finished it. No distortion of lower symmetry was looked for, except any that an order of spins or orbitals brings, so the crystal may be unstable against one.", "The hull is built from a list of measured and predicted phases of these elements, in the same method. Most of those were relaxed by a learned potential and then loosely by DFT, which in a few left the potential's cell as it was.", "In our tests the cohesive energies of 22 transition metals missed by 0.4 eV per atom on average, and a compound carries its elements' errors in proportion.", "The states at the Fermi level are averaged over about 0.1 eV.", "A label such as Sc1 counts that element's sites, in the structure's order.", "The formation energy is relative to hcp Sc (ferromagnetic in r²SCAN, unlike the real metal; the moments lower that metal by about 40 meV per Sc atom), fcc Cu and hcp Zn.", "Our list of phases has no other structure of this formula, so none was compared.", "r²SCAN can give a metal moments that are too large, or that the real one lacks, and can choose the wrong order."], "structure": {"cell": {"a": 4.683, "b": 17.528, "c": 4.68}, "sites": [["Sc", "4c", 0, 0.0639, 0.25], ["Sc", "4c", 0, 0.2497, 0.25], ["Sc", "4c", 0, 0.4351, 0.25], ["Cu", "4c", 0, 0.6561, 0.25], ["Zn", "4c", 0, 0.845, 0.25]], "relaxed_in": "r²SCAN", "before_relaxation": {"source": "a calculated one from the Alexandria database", "space_group": "Cmcm", "cell": {"a": 4.639, "b": 18.186, "c": 4.637}, "sites": [["Sc", "4c", 0, 0.0654, 0.25], ["Sc", "4c", 0, 0.2494, 0.25], ["Sc", "4c", 0, 0.4327, 0.25], ["Cu", "4c", 0, 0.6606, 0.25], ["Zn", "4c", 0, 0.8422, 0.25]]}}, "values": {"formation_energy_eV_per_atom": -0.244, "energy_above_hull_meV_per_atom": 43, "cohesive_energy_eV_per_atom": 3.73, "band_gap_eV": 0.0, "states_at_fermi_level_per_eV_per_atom": 0.67, "unenhanced_sommerfeld_coefficient_mJ_per_K2_per_mol_of_atoms": 1.57, "density_g_per_cm3": 4.56, "volume_Å3_per_atom": 19.21, "magnetic_order": "antiferromagnetic", "kind_of_order_is_decided_in_this_method": true, "net_moment_μB_per_formula_unit": 0.0, "dimensions_of_bonding": 3, "is_polar": false, "nearest_neighbours_Å": {"Sc–Zn": 2.82, "Sc–Cu": 2.83}, "neighbours": {"Sc1": "2 Zn at 2.83 Å, 2 Cu at 2.85 Å and 9 Sc at 3.24 to 3.31 Å", "Sc2": "4 Cu at 2.86 Å, 4 Zn (2 at 2.87 and 2 at 2.88 Å) and 6 Sc (1 at 3.25, 1 at 3.26 and 4 at 3.31 Å)", "Sc3": "2 Zn at 2.82 Å, 2 Cu at 2.83 Å and 9 Sc (3 at 3.25, 2 at 3.26 and 4 at 3.31 Å)", "Cu": "8 Sc (2 at 2.83, 2 at 2.85 and 4 at 2.86 Å) and 5 Zn at 3.31 Å", "Zn": "8 Sc at 2.82 to 2.88 Å and 5 Cu at 3.31 Å"}, "lowest_mixture_of_other_formulas": [{"formula": "Sc2Cu", "space_group": "Pnma", "share_of_atoms": 0.6, "formation_energy_eV_per_atom": -0.205, "structure_is_by_analogy": true}, {"formula": "ScZn", "space_group": "Pm-3m", "share_of_atoms": 0.4, "formation_energy_eV_per_atom": -0.407, "structure_is_from": "the Materials Project"}], "energy_above_that_mixture_meV_per_atom": 43}, "run_times": {"relaxation_and_ground_state": ["The learned potential PET-MAD, first guess at the structure, which DFT may not use (10 atoms): 15 s on 4 vCPUs (AMD EPYC).", "r²SCAN single point, 8 runs (10 atoms): from 13 s (160 k-points, light settings) to 35 s (160 k-points, spin-polarised, light settings) on 4 vCPUs (AMD EPYC), summing to 3.1 min.", "r²SCAN single point, 14 runs (spin-polarised): from 13 s (20 atoms, 80 k-points, light settings) to 46 s (20 atoms, 280 k-points) on 16 vCPUs (AMD EPYC), summing to 6.2 min.", "r²SCAN relaxation, 4 runs (spin-polarised): from 22 s (10 atoms, 224 k-points, 5 steps) to 56 s (20 atoms, 112 k-points, 5 steps) on 16 vCPUs (AMD EPYC), summing to 2.6 min.", "r²SCAN single point, 2 runs (10 atoms, 160 k-points, spin-polarised, light settings): 2.3 to 2.4 min each on 4 vCPUs (AMD EPYC).", "r²SCAN single point, 4 runs (20 atoms, 80 k-points, spin-polarised, light settings): 34 to 66 s each on 16 vCPUs (AMD EPYC), summing to 3.2 min.", "r²SCAN single point with band energies (20 atoms, 280 k-points, bands at 138 k-points, spin-polarised): 68 s on 16 vCPUs (AMD EPYC).", "Together these used 4.1 vCPU-hours."]}}